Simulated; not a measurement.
{"formula": "CrPaOsO6", "space_group": "P-31c", "property": "band gap", "method": {"name": "HSE06, without phonons or spin–orbit coupling", "program": "dft", "known_error": "In our tests on 44 magnetic insulators of 3d metals, HSE06 missed the measured gap, mostly an edge of absorption, by 0.7 eV on average, and was usually too wide."}, "notes": ["The least direct gap is taken within one spin.", "Spin–orbit coupling, which is left out, may narrow this gap, as it does those of UO₃'s forms by 0.4 to 1.0 eV (Wei et al., 2025).", "Without it, HSE06's gaps for four of those are 0.3 to 1.3 eV wider than the measured ones.", "HSE06's band edges were sought on its k-mesh, at points where the ground state's bands lie at or near their edges, and where its own levels pointed to a narrower gap. So a place that symmetry doesn't fix is usually taken from those bands, and is only rough.", "HSE06 with spin–orbit coupling isn't set up here for magnets.", "An atomic sphere holds only a third to three quarters of a 4d or 5d ion's spin.", "Coordinates of k are in the reciprocal axes of the conventional cell.", "The remaining notes are on the crystal's structure and ground state.", "Few compounds of Pa have been made, so a missing competing phase is likelier than usual.", "The ground state's two gaps alone don't show whether spin–orbit coupling has inverted the bands.", "The magnetic orders were compared without spin–orbit coupling, which is strong on Os, and can change which is lowest.", "r²SCAN+U can choose the wrong magnetic order, or give one to a crystal that really has none."], "caution": "Some of these results are doubtful; see the notes after them.", "structure": {"cell": {"a": 5.276, "c": 8.639}, "sites": [["Cr", "2c", "1/3", "2/3", 0.25], ["Pa", "2d", "2/3", "1/3", 0.25], ["Os", "2b", 0, 0, 0], ["O", "12i", 0.0267, 0.3361, 0.1249]], "relaxed_in": "r²SCAN+U (U = 1 eV on Cr)", "starting_structure": "a calculated one from the Alexandria database"}, "values": {"band_gap_eV": 1.28, "gap_type": "indirect, but nearly direct", "valence_top_at": "near k = (0.43, 0.12, 0.38)", "conduction_bottom_at": "M", "least_direct_gap_eV": 1.29, "least_direct_gap_at": "near k = (0.44, 0.12, 0.32)", "band_gap_with_spin_orbit_eV": null, "sizes_of_the_largest_moments_within_atomic_spheres_μB": {"Cr": 2.41, "Os": 1.02}}, "ground_state": {"method": "r²SCAN+U", "program": "dft", "energy_above_hull_meV_per_atom": 212, "band_gap_eV": 0.09, "band_gap_with_spin_orbit_eV": 0.11, "magnetic_order": "ferrimagnetic", "kind_of_order_is_decided_in_this_method": false}, "notes_on_the_results": {"notes": ["Both edges belong to the majority spin.", "HSE06 can hold up moments and open a false gap in a compound of a 4d or 5d metal that is really a metal, as many ruthenates and molybdates are.", "The remaining notes are on the crystal's structure and ground state.", "The magnetic order is undecided, since the states that were compared may fill their orbitals differently.", "In its magnetic order, a distortion strains the crystal by up to 0.8% and shifts atoms by up to 0.03 Å, which is averaged out in the structure that is given."]}, "run_times": {"this_property": ["HSE06 single point with band energies, 3 runs (18 atoms, 32 k-points, spin-polarised): from 6.6 min (bands at 16 k-points) to 8.6 min (bands at 17 k-points) on 16 vCPUs (Intel Xeon), summing to 23 min."]}}